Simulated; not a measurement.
{"material": "amorphous Si₅₅Ge₄₅ oxide", "family": "silicate glasses and oxynitrides", "design": {"base": "Si", "second": "Ge", "second_percent": 45, "third": null, "third_percent": 0, "fourth": null, "fourth_percent": 0, "nitrogen": 0}, "nominal_atomic_percent": {"Ge": 15.0, "O": 66.67, "Si": 18.33}, "method": "One cell of this glass, which learned potentials quenched from the melt and DFT then relaxed. One cell's values scatter about the glass's. Springs kept the hot anions from pairing. So fast a quench leaves more disorder than a real glass has, and the composition may really crystallise or unmix. VASP then calculated the cells in r²SCAN+rVV10 at one k-point, without spin. A cell counts as relaxed if no force is over 0.15 eV/Å. A learned potential proposes how the ions follow a strain or a field, and directions in which it slides are pinned. That can leave one cell's modulus a fifth too high. The moduli are Voigt's averages, an upper bound. Neighbours are counted within 1.32 times the cation's usual distance to its three nearest anions, and their means are over the cations. The mean bond length averages each kind of bond's median. The formation energy is from the elements' crystals and molecules, whose runs had their own cutoff and k-meshes, with no correction. The electrons' responses are plain r²SCAN's. The spectrum is of independent electrons on a finer mesh, with the empty bands raised by HSE06's shift. Tauc's line is fitted where α is 30,000 to 200,000 per cm, and no gap is given where it ends well below the cells' lowest transitions. The index is at 633 nm, from ε∞ in a finite field, with that spectrum's dispersion.", "check_against_measurements": {"summary": "Against measurements on dense films and bulk glasses of oxides and oxynitrides, this method's mean error, and its root-mean-square error in a change, were: density 1% low and 5% (45 cases); Young's modulus 18% low and 21% (29 cases); index 1% high and 3% (34 cases); dielectric constant κ 3% low and 37% (76 cases); Tauc gap 13% low and 23% (31 cases, and 1 with no value). Over amorphous materials of all sorts, they were 1% high and 2% for 50 bond lengths, and 1% high and 13% for 53 coordination numbers. No formation energy or thermal conductivity was compared.", "properties": {"density": {"bar": "met", "least_change_taken_as_resolved": "12%"}, "Young's modulus": {"bar": "missed, with an error in a change of 21% (23% among films), against a bar of 11% and 64% for predicting no change", "least_change_taken_as_resolved": "26%"}, "refractive index": {"bar": "missed, with an error in a change of 4.1% among films, against a bar of 3.5% and 19% for predicting no change", "least_change_taken_as_resolved": "7%"}, "dielectric constant κ": {"bar": "missed, with an error in a change of 37% (45% among films), against a bar of 15% and 90% for predicting no change", "least_change_taken_as_resolved": "57%"}, "Tauc gap": {"bar": "missed, with an error in a change of 23%, against a bar of 9% and 39% for predicting no change", "least_change_taken_as_resolved": "26%"}, "mean bond length": {"bar": "missed, with an error in a change of 2.7% among films, against a bar of 2% and 22% for predicting no change", "least_change_taken_as_resolved": "4%"}, "mean coordination number": {"bar": "missed, with an error in a change of 13% (15% among films), against a bar of 10% and 69% for predicting no change", "least_change_taken_as_resolved": "17%"}}}, "atoms_in_the_cell": {"Ge": 15, "O": 68, "Si": 19}, "density_g_per_cm3": 2.634, "youngs_modulus_gpa": 41.932, "mean_coordination": 3.971, "mean_bond_length_angstrom": 1.678, "formation_energy_ev_per_atom": -2.394, "bulk_modulus_gpa": 28.312, "shear_modulus_gpa": 16.73, "failures": [], "structure_from_the_learned_potential": {"cubic_cell_side_angstrom": 11.982, "positions_angstrom": {"Ge": [[8.72, 7.14, 2.771], [1.67, 4.021, 11.093], [7.244, 9.962, 8.869], [3.831, 7.938, 10.467], [8.026, 7.518, 7.371], [10.735, 10.553, 0.098], [4.292, 9.982, 4.28], [10.652, 0.962, 10.172], [11.265, 5.261, 0.022], [9.989, 8.282, 5.28], [8.598, 0.423, 3.936], [7.132, 9.941, 2.741], [10.169, 4.938, 6.773], [7.554, 11.122, 11.953], [0.585, 4.692, 4.924]], "O": [[8.863, 3.156, 1.109], [10.053, 1.259, 4.433], [4.219, 2.807, 9.552], [4.021, 9.669, 10.54], [3.595, 11.143, 8.351], [10.879, 0.316, 11.792], [2.759, 6.669, 1.973], [11.5, 10.05, 1.582], [7.735, 1.495, 2.887], [10.464, 5.289, 1.522], [1.181, 5.082, 9.775], [9.03, 6.101, 7.366], [7.351, 8.216, 2.713], [11.434, 9.768, 10.677], [4.162, 2.545, 0.197], [5.994, 10.233, 4.043], [7.794, 1.657, 7.42], [6.722, 2.558, 9.581], [5.725, 4.366, 11.096], [1.942, 4.966, 5.99], [11.948, 3.067, 4.776], [1.682, 7.519, 6.999], [11.47, 11.876, 9.061], [6.423, 6.92, 7.116], [2.148, 7.641, 10.134], [5.727, 9.651, 8.037], [0.615, 7.944, 2.844], [8.126, 5.555, 2.309], [0.986, 5.395, 3.386], [3.982, 6.301, 6.825], [8.076, 8.422, 8.899], [9.027, 10.194, 0.115], [8.947, 1.046, 9.757], [6.361, 2.945, 1.353], [9.371, 6.89, 4.384], [2.574, 7.111, 4.594], [5.694, 0.064, 6.986], [0.56, 9.628, 8.209], [2.015, 2.361, 10.735], [10.721, 9.315, 4.072], [4.063, 10.144, 5.991], [4.34, 7.25, 11.979], [11.17, 4.494, 8.128], [11.284, 5.653, 5.636], [8.501, 8.691, 6.135], [3.142, 9.744, 3.156], [1.716, 10.956, 10.167], [2.892, 5.089, 11.734], [11.231, 2.588, 9.976], [7.694, 0.079, 5.347], [4.748, 4.974, 1.449], [10.039, 7.924, 1.907], [11.126, 8.185, 6.568], [5.554, 4.815, 8.465], [9.608, 3.445, 6.023], [8.053, 11.088, 7.81], [8.971, 3.521, 8.869], [7.719, 0.859, 0.274], [3.837, 0.362, 10.688], [0.128, 6.725, 11.557], [6.488, 10.487, 1.209], [11.893, 7.202, 8.902], [10.208, 4.94, 10.652], [4.785, 7.223, 9.209], [6.881, 10.748, 10.389], [8.61, 10.859, 3.094], [9.729, 3.735, 3.477], [0.397, 3.947, 0.285]], "Si": [[0.305, 10.537, 9.512], [7.314, 0.221, 6.884], [10.321, 2.849, 4.679], [3.305, 10.999, 9.941], [9.259, 4.386, 2.096], [4.772, 10.754, 7.323], [0.331, 8.13, 7.637], [1.745, 6.839, 3.204], [3.666, 6.021, 0.825], [8.118, 2.164, 8.911], [7.682, 2.049, 1.372], [10.436, 3.902, 9.435], [11.244, 8.796, 2.596], [2.553, 6.482, 6.11], [5.165, 6.314, 7.93], [0.865, 6.666, 10.089], [5.242, 3.724, 0.534], [3.59, 1.95, 10.782], [5.576, 3.693, 9.624]]}}, "structure_relaxed_by_dft": {"cubic_cell_side_angstrom": 11.956, "positions_angstrom": {"Ge": [[8.697, 7.11, 2.73], [1.675, 4.026, 11.097], [7.222, 9.923, 8.828], [3.835, 7.928, 10.451], [7.975, 7.486, 7.321], [10.719, 10.547, 0.098], [4.277, 9.914, 4.238], [10.645, 0.994, 10.168], [11.255, 5.274, 0.094], [9.941, 8.245, 5.259], [8.599, 0.381, 3.907], [7.117, 9.909, 2.704], [10.145, 4.915, 6.768], [7.536, 11.105, 11.892], [0.567, 4.683, 4.878]], "O": [[8.9, 3.116, 1.118], [10.051, 1.229, 4.391], [4.19, 2.83, 9.544], [4.04, 9.658, 10.503], [3.6, 11.132, 8.318], [10.858, 0.342, 11.791], [2.765, 6.658, 1.975], [11.466, 10.059, 1.593], [7.715, 1.438, 2.859], [10.473, 5.261, 1.611], [1.152, 5.088, 9.79], [8.941, 6.039, 7.307], [7.317, 8.18, 2.679], [11.427, 9.757, 10.656], [4.189, 2.544, 0.204], [5.973, 10.231, 3.999], [7.821, 1.648, 7.389], [6.69, 2.525, 9.528], [5.746, 4.36, 11.063], [1.911, 4.932, 5.971], [11.921, 3.056, 4.679], [1.608, 7.473, 6.993], [11.467, 11.885, 9.055], [6.364, 6.912, 7.059], [2.15, 7.641, 10.109], [5.71, 9.609, 7.981], [0.62, 7.951, 2.822], [8.087, 5.532, 2.247], [0.968, 5.407, 3.352], [3.922, 6.283, 6.848], [8.053, 8.377, 8.86], [9.01, 10.176, 0.074], [8.941, 1.045, 9.737], [6.393, 2.967, 1.354], [9.339, 6.853, 4.347], [2.545, 7.092, 4.604], [5.707, 0.065, 6.968], [0.539, 9.617, 8.178], [2.01, 2.356, 10.75], [10.706, 9.285, 4.078], [4.048, 10.143, 5.946], [4.352, 7.259, 0.014], [11.138, 4.542, 8.151], [11.242, 5.639, 5.612], [8.425, 8.659, 6.073], [3.138, 9.576, 3.121], [1.73, 10.937, 10.136], [2.924, 5.097, 11.685], [11.221, 2.627, 9.996], [7.705, 0.048, 5.323], [4.756, 4.971, 1.454], [10.013, 7.923, 1.88], [11.012, 8.141, 6.609], [5.549, 4.801, 8.43], [9.653, 3.372, 6.064], [8.06, 11.044, 7.784], [8.95, 3.534, 8.893], [7.697, 0.872, 0.235], [3.851, 0.37, 10.661], [0.146, 6.74, 11.594], [6.468, 10.477, 1.18], [11.829, 7.216, 8.941], [10.185, 4.957, 10.698], [4.793, 7.192, 9.21], [6.845, 10.732, 10.333], [8.62, 10.794, 3.053], [9.603, 3.725, 3.534], [0.43, 3.966, 0.349]], "Si": [[0.314, 10.53, 9.485], [7.328, 0.211, 6.86], [10.297, 2.817, 4.669], [3.318, 10.986, 9.91], [9.23, 4.36, 2.116], [4.768, 10.735, 7.281], [0.277, 8.108, 7.646], [1.742, 6.847, 3.194], [3.68, 6.021, 0.831], [8.111, 2.163, 8.888], [7.688, 2.035, 1.359], [10.412, 3.938, 9.46], [11.215, 8.79, 2.588], [2.505, 6.452, 6.114], [5.138, 6.296, 7.911], [0.852, 6.679, 10.109], [5.262, 3.731, 0.535], [3.587, 1.951, 10.773], [5.567, 3.685, 9.592]]}}, "run_times": ["melt and quench on the learned potential PET-MAD-S 1.6 (with VASP's single points, to correct its pressure), 6 runs (99 to 102 atoms): 4,145 to 9,269 s each on 4 vCPUs (AMD EPYC, Intel Xeon).", "r²SCAN+rVV10 relaxation in VASP, 6 runs (99 to 102 atoms): 700 to 1,730 s each on 16 vCPUs (AMD EPYC, Intel Xeon).", "r²SCAN response to a field in VASP, 4 runs (99 to 102 atoms): 1,084 to 2,970 s each on 16 vCPUs (AMD EPYC, Intel Xeon).", "r²SCAN+rVV10 force constants in VASP, 4 runs (99 to 102 atoms): 1,017 to 1,683 s each on 16 vCPUs (AMD EPYC, Intel Xeon).", "r²SCAN+rVV10 elastic constants in VASP, 6 runs (99 to 102 atoms): 1,732 to 3,331 s each on 16 vCPUs (AMD EPYC, Intel Xeon).", "HSE06 levels in VASP, 4 runs (99 to 102 atoms): 198 to 269 s each on 16 vCPUs (AMD EPYC, Intel Xeon).", "r²SCAN optical spectrum in VASP, 4 runs (99 to 102 atoms): 533 to 1,313 s each on 16 vCPUs (AMD EPYC, Intel Xeon).", "r²SCAN response to a field in VASP (again, by damped steps, as the Born charges had missed their sum rule), 2 runs (99 atoms): 1,454 to 3,279 s each on 16 vCPUs (AMD EPYC, Intel Xeon)."]}